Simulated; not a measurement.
{"formula": "K2SmP2S7", "space_group": "C2", "property": "infrared spectrum", "method": {"name": "r²SCAN+rVV10, from the harmonic vibrations at Γ and the Born charges, with the response to a field in r²SCAN", "program": "our DFT code", "known_error": "In our tests of r²SCAN on 200 measured infrared and Raman lines of 41 crystals, half of the frequencies were within 1.6% and nine in ten within 7%, soft ones worst, but no intensity was compared with a measurement; none of those tests used our PAW files with 4f in the core."}, "notes": ["By symmetry, the optical modes are 35A + 34B, seen in both Raman and infrared spectra.", "Only a few kinds of bond are examined in naming a mode's motion, so it may also stretch others.", "The lines are at their harmonic, transverse frequencies. Stability away from Γ wasn't calculated. Intensities are areas, averaged over directions and for a mole of the formula as it's written. A relative one has the largest as 100. Brackets give the direction of the field that is absorbed. Only the main shares of the kinetic energy are given.", "The remaining notes are on the crystal's structure and ground state.", "Sm is calculated as trivalent, with its 4f electrons held in the core, so their moment and levels are left out. Its PAW file is pslibrary's, regenerated with an added f projector that was set by agreement with VASP.", "Sm's empty 4f level may really lie below the conduction band, and narrow the gap.", "The gap in r²SCAN+rVV10 is usually too narrow, unless a real 4f level lies inside it."], "caution": "Some of these results are doubtful; see the notes after them.", "values": {"infrared_active_lines": 69, "strongest_line_cm-1": 581, "its_intensity_km_per_mol": 638, "total_intensity_km_per_mol": 3311, "highest_polar_longitudinal_frequency_cm-1": 648, "lines": [{"frequency_cm-1": 45, "symmetry": "B (⊥ b)", "relative_intensity": 0, "raman_active": true, "kinetic_energy": "S 42%, K 32%"}, {"frequency_cm-1": 48, "symmetry": "B (⊥ b)", "relative_intensity": 1, "raman_active": true, "kinetic_energy": "S 58%, K 24%, Sm 16%"}, {"frequency_cm-1": 52, "symmetry": "A (∥ b)", "relative_intensity": 3, "raman_active": true, "kinetic_energy": "S 57%, K 33%"}, {"frequency_cm-1": 57, "symmetry": "A (∥ b)", "relative_intensity": 0, "raman_active": true, "kinetic_energy": "S 51%, K 34%"}, {"frequency_cm-1": 63, "symmetry": "B (⊥ b)", "relative_intensity": 1, "raman_active": true, "kinetic_energy": "S 55%, K 27%"}, {"frequency_cm-1": 64, "symmetry": "A (∥ b)", "relative_intensity": 0, "raman_active": true, "kinetic_energy": "K 56%, S 26%"}, {"frequency_cm-1": 67, "symmetry": "A (∥ b)", "relative_intensity": 0, "raman_active": true, "kinetic_energy": "K 59%, S 28%"}, {"frequency_cm-1": 75, "symmetry": "B (⊥ b)", "relative_intensity": 2, "raman_active": true, "kinetic_energy": "K 53%, S 32%"}, {"frequency_cm-1": 76, "symmetry": "B (⊥ b)", "relative_intensity": 2, "raman_active": true, "kinetic_energy": "K 88%"}, {"frequency_cm-1": 79, "symmetry": "A (∥ b)", "relative_intensity": 0, "raman_active": true, "kinetic_energy": "K 36%, Sm 33%, S 27%"}, {"frequency_cm-1": 81, "symmetry": "B (⊥ b)", "relative_intensity": 6, "raman_active": true, "kinetic_energy": "K 50%, S 33%"}, {"frequency_cm-1": 87, "symmetry": "A (∥ b)", "relative_intensity": 0, "raman_active": true, "kinetic_energy": "S 35%, Sm 31%, K 30%"}, {"frequency_cm-1": 89, "symmetry": "B (⊥ b)", "relative_intensity": 2, "raman_active": true, "kinetic_energy": "S 37%, Sm 33%, K 28%"}, {"frequency_cm-1": 91, "symmetry": "A (∥ b)", "relative_intensity": 1, "raman_active": true, "kinetic_energy": "K 45%, S 33%, Sm 19%"}, {"frequency_cm-1": 100, "symmetry": "B (⊥ b)", "relative_intensity": 0, "raman_active": true, "kinetic_energy": "K 75%, S 23%"}, {"frequency_cm-1": 101, "symmetry": "A (∥ b)", "relative_intensity": 1, "raman_active": true, "kinetic_energy": "K 41%, S 39%, Sm 16%"}, {"frequency_cm-1": 105, "symmetry": "A (∥ b)", "relative_intensity": 0, "raman_active": true, "kinetic_energy": "K 50%, S 43%"}, {"frequency_cm-1": 110, "symmetry": "B (⊥ b)", "relative_intensity": 8, "raman_active": true, "kinetic_energy": "S 54%, K 24%, Sm 18%"}, {"frequency_cm-1": 115, "symmetry": "A (∥ b)", "relative_intensity": 11, "raman_active": true, "kinetic_energy": "S 53%, K 20%, Sm 20%"}, {"frequency_cm-1": 118, "symmetry": "A (∥ b)", "relative_intensity": 12, "raman_active": true, "kinetic_energy": "S 49%, K 36%"}, {"frequency_cm-1": 118, "symmetry": "B (⊥ b)", "relative_intensity": 2, "raman_active": true, "kinetic_energy": "K 41%, S 28%, Sm 20%"}, {"frequency_cm-1": 118, "symmetry": "B (⊥ b)", "relative_intensity": 0, "raman_active": true, "kinetic_energy": "S 66%, K 19%"}, {"frequency_cm-1": 125, "symmetry": "A (∥ b)", "relative_intensity": 0, "raman_active": true, "kinetic_energy": "S 36%, K 34%, Sm 25%"}, {"frequency_cm-1": 133, "symmetry": "B (⊥ b)", "relative_intensity": 8, "raman_active": true, "kinetic_energy": "S 57%, Sm 23%, K 15%"}, {"frequency_cm-1": 136, "symmetry": "A (∥ b)", "relative_intensity": 1, "raman_active": true, "kinetic_energy": "S 51%, Sm 35%"}, {"frequency_cm-1": 139, "symmetry": "B (⊥ b)", "relative_intensity": 0, "raman_active": true, "kinetic_energy": "S 62%, Sm 16%"}, {"frequency_cm-1": 144, "symmetry": "A (∥ b)", "relative_intensity": 2, "raman_active": true, "kinetic_energy": "S 75%, K 15%"}, {"frequency_cm-1": 148, "symmetry": "B (⊥ b)", "relative_intensity": 20, "raman_active": true, "kinetic_energy": "K 42%, S 41%"}, {"frequency_cm-1": 149, "symmetry": "A (∥ b)", "relative_intensity": 3, "raman_active": true, "kinetic_energy": "S 59%, K 37%"}, {"frequency_cm-1": 153, "symmetry": "B (⊥ b)", "relative_intensity": 2, "raman_active": true, "kinetic_energy": "S 76%"}, {"frequency_cm-1": 157, "symmetry": "A (∥ b)", "relative_intensity": 2, "raman_active": true, "kinetic_energy": "S 44%, K 37%"}, {"frequency_cm-1": 164, "symmetry": "A (∥ b)", "relative_intensity": 2, "raman_active": true, "kinetic_energy": "S 86%", "motion": "bends P₂S₆ groups"}, {"frequency_cm-1": 165, "symmetry": "B (⊥ b)", "relative_intensity": 14, "raman_active": true, "kinetic_energy": "S 50%, Sm 20%, K 17%"}, {"frequency_cm-1": 167, "symmetry": "B (⊥ b)", "relative_intensity": 4, "raman_active": true, "kinetic_energy": "S 76%", "motion": "bends P₂S₆ groups"}, {"frequency_cm-1": 183, "symmetry": "A (∥ b)", "relative_intensity": 0, "raman_active": true, "kinetic_energy": "S 83%", "motion": "turns PS₄ groups"}, {"frequency_cm-1": 184, "symmetry": "B (⊥ b)", "relative_intensity": 0, "raman_active": true, "kinetic_energy": "S 94%", "motion": "turns PS₄ groups"}, {"frequency_cm-1": 196, "symmetry": "A (∥ b)", "relative_intensity": 0, "raman_active": true, "kinetic_energy": "S 95%", "motion": "bends P₂S₆ groups"}, {"frequency_cm-1": 199, "symmetry": "B (⊥ b)", "relative_intensity": 0, "raman_active": true, "kinetic_energy": "S 88%", "motion": "bends P₂S₆ groups"}, {"frequency_cm-1": 205, "symmetry": "A (∥ b)", "relative_intensity": 5, "raman_active": true, "kinetic_energy": "S 91%", "motion": "bends PS₄ groups"}, {"frequency_cm-1": 210, "symmetry": "B (⊥ b)", "relative_intensity": 0, "raman_active": true, "kinetic_energy": "S 92%", "motion": "bends PS₄ groups"}, {"frequency_cm-1": 221, "symmetry": "A (∥ b)", "relative_intensity": 1, "raman_active": true, "kinetic_energy": "S 81%", "motion": "bends P₂S₆ groups"}, {"frequency_cm-1": 232, "symmetry": "A (∥ b)", "relative_intensity": 1, "raman_active": true, "kinetic_energy": "S 91%", "motion": "bends P₂S₆ groups"}, {"frequency_cm-1": 240, "symmetry": "A (∥ b)", "relative_intensity": 0, "raman_active": true, "kinetic_energy": "S 92%", "motion": "bends PS₄ groups"}, {"frequency_cm-1": 241, "symmetry": "B (⊥ b)", "relative_intensity": 8, "raman_active": true, "kinetic_energy": "S 93%", "motion": "bends PS₄ groups"}, {"frequency_cm-1": 253, "symmetry": "B (⊥ b)", "relative_intensity": 0, "raman_active": true, "kinetic_energy": "S 81%, P 19%", "motion": "bends P₂S₆ groups"}, {"frequency_cm-1": 256, "symmetry": "A (∥ b)", "relative_intensity": 2, "raman_active": true, "kinetic_energy": "S 83%, P 16%", "motion": "bends PS₄ groups"}, {"frequency_cm-1": 258, "symmetry": "B (⊥ b)", "relative_intensity": 0, "raman_active": true, "kinetic_energy": "S 84%, P 15%", "motion": "bends PS₄ groups"}, {"frequency_cm-1": 270, "symmetry": "B (⊥ b)", "relative_intensity": 19, "raman_active": true, "kinetic_energy": "S 89%", "motion": "bends P₂S₆ groups"}, {"frequency_cm-1": 275, "symmetry": "A (∥ b)", "relative_intensity": 9, "raman_active": true, "kinetic_energy": "S 86%", "motion": "bends PS₄ groups"}, {"frequency_cm-1": 277, "symmetry": "B (⊥ b)", "relative_intensity": 6, "raman_active": true, "kinetic_energy": "S 63%, P 36%", "motion": "bends P₂S₆ groups"}, {"frequency_cm-1": 286, "symmetry": "A (∥ b)", "relative_intensity": 0, "raman_active": true, "kinetic_energy": "S 83%, P 15%", "motion": "bends P₂S₆ groups"}, {"frequency_cm-1": 287, "symmetry": "B (⊥ b)", "relative_intensity": 2, "raman_active": true, "kinetic_energy": "S 86%", "motion": "bends PS₄ groups"}, {"frequency_cm-1": 306, "symmetry": "A (∥ b)", "relative_intensity": 0, "raman_active": true, "kinetic_energy": "S 90%", "motion": "bends PS₄ groups"}, {"frequency_cm-1": 309, "symmetry": "B (⊥ b)", "relative_intensity": 8, "raman_active": true, "kinetic_energy": "S 86%", "motion": "bends PS₄ groups"}, {"frequency_cm-1": 391, "symmetry": "A (∥ b)", "relative_intensity": 0, "raman_active": true, "kinetic_energy": "S 79%, P 21%", "motion": "stretches P–P"}, {"frequency_cm-1": 427, "symmetry": "A (∥ b)", "relative_intensity": 0, "raman_active": true, "kinetic_energy": "S 99%", "motion": "stretches P–S symmetrically"}, {"frequency_cm-1": 428, "symmetry": "B (⊥ b)", "relative_intensity": 0, "raman_active": true, "kinetic_energy": "S 100%", "motion": "stretches P–S symmetrically"}, {"frequency_cm-1": 450, "symmetry": "B (⊥ b)", "relative_intensity": 10, "raman_active": true, "kinetic_energy": "S 79%, P 21%", "motion": "stretches P–S symmetrically"}, {"frequency_cm-1": 554, "symmetry": "B (⊥ b)", "relative_intensity": 21, "raman_active": true, "kinetic_energy": "P 61%, S 39%", "motion": "stretches P–S antisymmetrically"}, {"frequency_cm-1": 555, "symmetry": "A (∥ b)", "relative_intensity": 12, "raman_active": true, "kinetic_energy": "P 63%, S 37%", "motion": "stretches P–S antisymmetrically"}, {"frequency_cm-1": 557, "symmetry": "B (⊥ b)", "relative_intensity": 8, "raman_active": true, "kinetic_energy": "P 63%, S 36%", "motion": "stretches P–S antisymmetrically"}, {"frequency_cm-1": 558, "symmetry": "A (∥ b)", "relative_intensity": 96, "raman_active": true, "kinetic_energy": "P 64%, S 36%", "motion": "stretches P–S antisymmetrically"}, {"frequency_cm-1": 561, "symmetry": "A (∥ b)", "relative_intensity": 11, "raman_active": true, "kinetic_energy": "P 74%, S 26%", "motion": "stretches P–S"}, {"frequency_cm-1": 565, "symmetry": "B (⊥ b)", "relative_intensity": 1, "raman_active": true, "kinetic_energy": "P 64%, S 36%", "motion": "stretches P–S antisymmetrically"}, {"frequency_cm-1": 572, "symmetry": "A (∥ b)", "relative_intensity": 0, "raman_active": true, "kinetic_energy": "P 63%, S 37%", "motion": "stretches P–S antisymmetrically"}, {"frequency_cm-1": 577, "symmetry": "A (∥ b)", "relative_intensity": 26, "raman_active": true, "kinetic_energy": "P 62%, S 38%", "motion": "stretches P–S antisymmetrically"}, {"frequency_cm-1": 581, "symmetry": "B (⊥ b)", "relative_intensity": 100, "raman_active": true, "kinetic_energy": "P 62%, S 38%", "motion": "stretches P–S antisymmetrically"}, {"frequency_cm-1": 622, "symmetry": "A (∥ b)", "relative_intensity": 0, "raman_active": true, "kinetic_energy": "P 65%, S 35%", "motion": "stretches P–S antisymmetrically"}, {"frequency_cm-1": 634, "symmetry": "B (⊥ b)", "relative_intensity": 56, "raman_active": true, "kinetic_energy": "P 62%, S 37%", "motion": "stretches P–S antisymmetrically"}]}, "structure": {"cell": {"a": 22.51, "b": 6.695, "c": 8.484, "beta": 78.05}, "sites": [["K", "4c", 0.0263, 0, 0.2248], ["K", "4c", 0.1942, -0.0314, 0.637], ["Sm", "4c", 0.1558, 0.4847, 0.0482], ["P", "4c", 0.0304, 0.4971, 0.8796], ["P", "4c", 0.2004, 0.03, 0.226], ["S", "4c", 0.024, 0.4942, 0.279], ["S", "4c", 0.0819, 0.2483, 0.8832], ["S", "4c", 0.0821, 0.7446, 0.888], ["S", "4c", 0.2173, 0.4868, 0.7152], ["S", "4c", 0.1447, 0.7919, 0.2926], ["S", "4c", 0.1591, 0.276, 0.3401], ["S", "4c", 0.2166, 0.0917, 0.9824]], "relaxed_in": "r²SCAN+rVV10", "starting_structure": "a calculated one from the Materials Project"}, "ground_state": {"method": "r²SCAN+rVV10", "program": "our DFT code", "energy_above_hull_meV_per_atom": 0, "magnetic_order_without_4f_moments": "none"}, "notes_on_the_results": {"notes": ["The second strongest line, at 558 cm⁻¹, is 96% as strong as the strongest, so a small error could make them change places.", "The Born charges, as means over directions and each element's atoms, are 1.26 for K, 3.26 for Sm, 2.26 for P and −1.47 for S. A line's dipole needn't follow from the mean Born charges, since their principal values run from 0.86 to 1.67 for K, from 2.25 to 4.23 for Sm, from 0.81 to 3.41 for P and from −2.84 to −0.64 for S.", "The remaining notes are on the crystal's structure and ground state.", "The crystal's relaxation moved far from the starting structure."]}, "run_times": {"this_property": ["Our DFT code, r²SCAN+rVV10 finite-difference Γ-point phonons with their ground state (24 atoms, 36 k-points): 95 min on 16 vCPUs (Intel Xeon).", "Our DFT code, r²SCAN DFPT permittivity and Born charges with their ground state (24 atoms, 36 k-points, 240-point k-mesh for the field's response in a reduced basis): 17 min on 16 vCPUs (Intel Xeon).", "Together these used 30 vCPU-hours."]}}